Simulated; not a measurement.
{"film": "amorphous In–Ga–Zn oxide (In:Ga:Zn = 1:2:1)", "defect": "an oxygen vacancy", "method": "Plane-wave PAW DFT in VASP 6.6.1, with the potentials In_d, Ga_d_GW, Zn, O and H, at 450 eV, in a periodic amorphous cell of about 72 metal atoms, made self-consistent at the one k-point (¼, ¼, ¼). Each run begins with a rough one in PBEsol, which in a charged cell gives a BRMIX warning, as it starts from neutral atoms. Every run is a single point at a structure that r²SCAN relaxed in our DFT code, in a cell that a learned potential had quenched. A defect's structure is a minimum from a search about one site. It needn't be the lowest there, nor its charge the stable one. The cell has one defect for about 100 O, and a uniform background cancels any charge. Its O are matched to the perfect film's by the least movement, which also names any vacant site, and a distance from the defect is from the nearest of that site and its H. r²SCAN and LAK are meta-GGAs, and HSE06 is a screened hybrid. A quadrupole coupling, as NMR sees it, is C_Q = eQV_zz/h, where V_zz is the largest principal value in size of the electric field gradient at the nucleus, with the atoms at rest and no spin. η is that tensor's asymmetry, from 0 to 1, and near 1 the sign of C_Q means little. Q is 2.85783 for ²H, −25.58 for ¹⁷O, 772 for ¹¹⁵In, 107 for ⁷¹Ga and 122 for ⁶⁷Zn, in mb (Pyykkö, Mol. Phys. 116, 1328, 2018), the last good to 8%. The cores are frozen, so their polarisation is left out. The atoms described are any H, any hydroxyl's O, the nearest metal to any H on metal and, where electrons are trapped, the nearby metal or pair of metals whose spheres gain most s electrons in r²SCAN. Beside an H, those must also match the metals that hold the electrons in our DFT code. If that leaves no O or no metal, the most changed one is added, which is that within 4 Å whose 1s level the defect moves most, up or down. In, Ga and Zn count as bonded to O within 2.65, 2.35 and 2.5 Å, and to H within 2.45, 2.2 and 2.25, and H to O within 1.3.", "film's_making": "The film is modelled by 8 cubic, periodic and stoichiometric cells of 171 atoms, with no surface and no hydrogen of their own. A learned potential cooled each from a melt, at 10 K/ps from 1,900 to 700 K, at no pressure. r²SCAN relaxed the cells to zero pressure, though a cube keeps a shear stress of about 1 GPa, and aged them: it put a vacancy (neutral, and +2) or a proton at each O, or a hydride beside each metal atom, relaxed, undid that and relaxed again, and kept any form that was over 0.04 eV lower with no O–O or metal–metal bond. A wider search can still find lower ones. A sputtered or ALD film isn't made so, and its structure may differ.", "known_errors": "Against PySCF's r²SCAN with all electrons in 11 small molecules, the gradients at In, Ga and Zn were on average 10 to 12% too small with the usual potentials, and 2 to 4% with semicore ones, which free the next s and p shells. With either they were about 4% too small at O, and 3% too large at H. In four cells of amorphous InGaZnO₄, semicore potentials raised In's by 10%, Ga's by 9% and Zn's by 4%. No value here is corrected for that. In five defects' cells with the usual potentials, a cutoff of 600 eV or four k-points moved an element's in r²SCAN by under 1% on average. No larger cell was tried, and no second code has repeated a film.", "lab_check": "Against seven measured couplings of Zn, Ga and O in crystalline oxides and hydroxides, r²SCAN's median miss was 20%, which misses our bar of 15%, LAK's 20% and HSE06's 18%. r²SCAN's were 20 to 26% too small at three Ga, 43% at the one Zn, and up to 17% too large at three O. With semicore potentials, which we tried afterwards, its median miss was 18%. We found none at In or H, or in a film.", "series": "Quadrupole couplings: oxygen vacancies in amorphous In–Ga–Zn oxide (In:Ga:Zn = 1:2:1)", "cell": {"name": "cell 5, site 151", "atoms_with_no_defect": "In18 Ga36 Zn18 O99", "side_Å": 13.03, "film's_density_g/cm³": 5.66}, "charge": "+2", "metals_about_the_vacant_site_in_the_perfect_film": "Ga2Zn2", "atoms_within_4_Å_of_the_defect_or_described_below,_by_their_numbers_in_this_cell,_xyz_in_Å": "the vacant site: 0.00 0.00 0.00; Ga 29: -2.04 -0.29 0.40; O 123: -1.48 1.38 0.77; Zn 66: 0.26 -0.17 -2.19; O 73: 1.33 -1.73 -0.98; O 75: -1.32 -2.00 0.28; Zn 69: 0.35 2.06 1.30; Ga 44: 0.47 -2.47 0.46; O 139: 2.01 1.09 1.59; O 120: 0.77 -1.82 2.13; O 104: 2.03 0.44 -2.38; O 153: -1.07 -1.33 -2.73; O 74: -3.08 -0.18 -1.07; Ga 38: 3.09 -0.61 -1.21; O 99: -0.81 1.53 -2.92; O 78: 0.40 3.47 -0.07; In 17: 2.46 -0.68 2.57; O 92: -3.02 -0.58 1.97; Zn 71: -0.23 3.14 -1.96; Zn 58: -2.65 1.34 -2.25; O 136: 3.66 -1.22 0.54; Zn 54: -1.97 1.09 3.19; O 146: -0.54 2.51 3.00; In 2: -2.77 -2.15 -1.87", "nuclei": [{"nucleus": "¹⁷O of atom 123", "is": "the most changed O within 4 Å", "neighbours_(and_how_many_O_each_metal_has)": "Ga at 1.80 Å (4 O), Ga at 1.97 Å (5 O), Zn at 2.03 Å (4 O), Zn at 2.49 Å (5 O)", "from_the_defect_Å": 2.17, "in_the_perfect_film": "Ga at 1.84 Å (5 O), Ga at 1.86 Å (5 O), Zn at 2.08 Å (5 O), Zn at 2.09 Å (4 O)", "moved_from_there_Å": 0.42, "in_the_perfect_film_in_r²SCAN": {"C_Q_MHz": -2.61, "η": 0.56}, "C_Q_MHz": {"r²SCAN": 4.26, "LAK": 4.06, "HSE06": 4.38}, "η": {"r²SCAN": 0.62, "LAK": 0.69, "HSE06": 0.6}}, {"nucleus": "⁶⁷Zn of atom 66", "is": "the most changed metal within 4 Å", "neighbours": "O at 1.85, 1.88, 2.13 and 2.25 Å; nearest metal Ga at 3.03 Å", "from_the_defect_Å": 2.21, "in_the_perfect_film": "O at 1.91, 1.93, 1.98 and 2.12 Å; nearest metal Ga at 2.98 Å", "moved_from_there_Å": 0.28, "in_the_perfect_film_in_r²SCAN": {"C_Q_MHz": 20.0, "η": 0.93}, "C_Q_MHz": {"r²SCAN": 47.1, "LAK": 47.7, "HSE06": -48.3}, "η": {"r²SCAN": 0.97, "LAK": 0.96, "HSE06": 0.96}}], "other_atoms_within_4_Å": {"columns": "the atom (and its neighbours), its distance from the defect in Å, C_Q in MHz in the perfect film in r²SCAN, the same here in r²SCAN, LAK and HSE06, and η here in r²SCAN", "rows": ["Ga 29 (4 O, was 5 O) 2.10 -9.6 22.0 22.1 23.0 0.42", "O 73 (Ga3Zn, was Ga3) 2.39 5.37 -4.14 -3.93 -4.32 0.71", "O 75 (In2Ga2) 2.42 -2.09 -3.48 -3.33 -3.58 0.86", "Zn 69 (4 O, was 5 O) 2.46 -13.0 20.9 21.3 21.4 0.22", "Ga 44 (4 O) 2.55 23.2 -15.9 -15.8 -16.5 0.77", "O 139 (In2Zn) 2.78 5.66 5.16 4.74 5.41 0.56", "O 120 (InGa2) 2.91 5.48 4.93 4.57 5.15 0.35", "O 104 (InGaZn) 3.16 4.62 4.22 4.00 4.29 0.47", "O 153 (In2Zn) 3.22 4.61 5.11 4.74 5.36 0.35", "O 74 (InGaZn) 3.27 2.82 2.61 2.45 2.73 0.67", "Ga 38 (5 O) 3.37 20.0 20.7 20.9 21.4 0.36", "O 99 (GaZn3) 3.39 -3.24 -3.04 -2.91 -3.17 0.41", "O 78 (GaZn3) 3.49 2.32 -1.90 -1.82 1.92 0.97", "In 17 (5 O) 3.62 329 328 326 348 0.81", "O 92 (InGa2Zn, was InGa2) 3.66 -3.67 -2.35 -2.29 -2.37 0.50", "Zn 71 (4 O) 3.71 -16.9 -16.4 -16.6 -16.9 0.94", "Zn 58 (4 O) 3.73 16.5 -16.4 -16.6 -17.1 0.83", "O 136 (InGa2Zn) 3.89 -2.15 -2.32 -2.25 -2.41 0.19", "Zn 54 (5 O, was 4 O) 3.91 -18.4 -23.9 -24.2 -24.7 0.75", "O 146 (InGaZn2) 3.95 2.00 1.69 1.56 1.82 0.74", "In 2 (6 O) 3.97 238 270 268 280 0.42"]}, "run_times": ["r²SCAN ground state, with core levels and field gradients, in VASP, 2 runs (170 to 171 atoms): 551 to 741 s each on 16 vCPUs (AMD EPYC).", "LAK ground state, with core levels and field gradients, in VASP (170 atoms): 1,132 s on 16 vCPUs (AMD EPYC).", "HSE06 ground state, with core levels and field gradients, in VASP (170 atoms): 2,402 s on 16 vCPUs (AMD EPYC)."]}